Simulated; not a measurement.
{"formula": "CeMg2TiN4", "space_group": "Pmn2_1", "property": "band gap", "method": {"name": "HSE06, without phonons or spin–orbit coupling, but for the values that name the coupling", "program": "dft", "known_error": "In our three tests on gaps that end in an empty f level, HSE06 without spin–orbit coupling lay 0 to 1.1 eV above the measured optical gap."}, "notes": ["Coordinates of k are in the reciprocal axes of the conventional cell."], "structure": {"cell": {"a": 7.492, "b": 6.283, "c": 4.596}, "sites": [["Ce", "2a", 0, 0.1767, 0], ["Mg", "4b", 0.241, 0.6647, 0.0024], ["Ti", "2a", 0, 0.8103, 0.5302], ["N", "2a", 0, 0.1317, 0.4968], ["N", "2a", 0, 0.825, 0.9558], ["N", "4b", 0.2251, 0.6658, 0.4832]], "relaxed_in": "r²SCAN", "starting_structure": "a calculated one from the Alexandria database"}, "values": {"band_gap_eV": 2.76, "gap_type": "direct", "valence_top_at": "zone-boundary point k = (0, 0.5, 0)", "conduction_bottom_at": "zone-boundary point k = (0, 0.5, 0)", "least_direct_gap_eV": 2.76, "band_gap_with_spin_orbit_eV": 2.7}, "ground_state": {"method": "r²SCAN", "program": "dft", "energy_above_hull_meV_per_atom": 65, "band_gap_eV": 1.6, "magnetic_order": "none"}, "notes_on_the_results": {"notes": ["The gap with spin–orbit coupling is HSE06's, less the 0.06 eV that the coupling takes from the gap in r²SCAN on this structure."]}, "run_times": {"this_property": ["HSE06 single point with band energies (16 atoms, 54 k-points, bands at 8 k-points): 3.2 min on 16 vCPUs (Intel Xeon).", "r²SCAN+SOC single point with band energies (16 atoms, 54 k-points, with a search for the band edges over many further k-points): 77 s on 16 vCPUs (Intel Xeon).", "Together these used 71 vCPU-minutes.", "Of these, the runs added for a study of the band edges with spin–orbit coupling (methods run: r²SCAN+SOC) used 21 vCPU-minutes.", "A calculation may also rest on runs that weren't added for it."]}}